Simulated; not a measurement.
{"formula": "SrMgBi2", "space_group": "I4/mmm", "property": "relaxed structure and formation energy", "method": {"name": "r²SCAN+rVV10", "program": "our DFT code", "known_error": "On compounds with a large volume per atom in our tests, it missed measured formation enthalpies by 0.06 eV per atom and volumes by 1.7% on average. Its competing phases and elements may have used any of our builds. Put on one zero, their energies agreed within 0.13 meV per atom in nine of ten, but about one magnetic run in fifty ended in another state."}, "notes": ["A learned potential took the relaxation's first steps, and DFT finished it. No distortion of lower symmetry was looked for, except any that an order of spins or orbitals brings, so the crystal may be unstable against one.", "The hull is built from a list of measured and predicted phases of these elements, in the same method. Most of those were relaxed by a learned potential and then loosely by DFT, which in a few left the potential's cell as it was.", "Without spin–orbit coupling, which lowers free atoms of Tl, Pb, Bi and Po, the cohesive energy is too high.", "A label such as Bi1 counts that element's sites, in the structure's order.", "The formation energy is relative to fcc Sr (ferromagnetic in r²SCAN+rVV10, unlike the real metal; the moments lower that metal by about 8 meV per Sr atom), hcp Mg and rhombohedral Bi.", "Our list of phases has no other structure of this formula, so none was compared."], "structure": {"cell": {"a": 4.596, "c": 23.879}, "sites": [["Sr", "4e", 0, 0, 0.111], ["Mg", "4d", 0, 0.5, 0.25], ["Bi", "4c", 0, 0.5, 0], ["Bi", "4e", 0, 0, 0.3282]], "relaxed_in": "r²SCAN+rVV10", "before_relaxation": {"source": "a calculated one, made by putting other elements into a structure from the Materials Project or the Crystallography Open Database and relaxing it with the learned potential PET-OMat", "space_group": "I4/mmm", "cell": {"a": 4.681, "c": 23.83}, "sites": [["Sr", "4e", 0, 0, 0.1106], ["Mg", "4d", 0, 0.5, 0.25], ["Bi", "4c", 0, 0.5, 0], ["Bi", "4e", 0, 0, 0.3291]]}}, "values": {"formation_energy_eV_per_atom": -0.731, "energy_above_hull_meV_per_atom": 12, "cohesive_energy_eV_per_atom": 2.94, "band_gap_eV": 0.0, "states_at_fermi_level_per_eV_per_atom": null, "unenhanced_sommerfeld_coefficient_mJ_per_K2_per_mol_of_atoms": null, "density_g_per_cm3": 6.98, "volume_Å3_per_atom": 31.52, "magnetic_order": "none", "formation_energy_with_spin_orbit_eV_per_atom": -0.717, "band_gap_with_spin_orbit_eV": 0.0, "states_at_fermi_level_with_spin_orbit_per_eV_per_atom": null, "dimensions_of_bonding": 3, "is_polar": false, "nearest_neighbours_Å": {"Mg–Bi": 2.96, "Bi–Bi": 3.25, "Sr–Bi": 3.51}, "neighbours": {"Sr": "8 Bi (4 at 3.51 and 4 at 3.56 Å) and 4 Mg at 4.04 Å", "Mg": "4 Bi at 2.96 Å, 4 Mg at 3.25 Å and 4 Sr at 4.04 Å", "Bi1": "4 Bi at 3.25 Å and 4 Sr at 3.51 Å", "Bi2": "4 Mg at 2.96 Å and 4 Sr at 3.56 Å"}, "lowest_mixture_of_other_formulas": [{"formula": "SrMg2Bi2", "space_group": "P-3m1", "share_of_atoms": 0.625, "formation_energy_eV_per_atom": -0.753, "structure_is_from": "the Materials Project"}, {"formula": "SrBi2", "space_group": "P2_1/m", "share_of_atoms": 0.375, "formation_energy_eV_per_atom": -0.726, "structure_is_by_analogy": true}], "energy_above_that_mixture_meV_per_atom": 12}, "notes_on_the_results": {"notes": ["The values with spin–orbit coupling rest on a further run, with no atom moved. All the others leave it out. In our tests on six compounds, our DFT code and VASP differed by 0.01 eV per atom on average in the coupling's effect on the formation energy. Its states at the Fermi level have no value with spin–orbit coupling, since the further runs, on their own k-points, don't agree well enough with the ground state.", "The relaxed crystal is itself among the listed phases, one from Alexandria.", "No moments survive from a start with parallel spins.", "It has no gap, as the valence and conduction bands overlap, by at least 0.21 eV.", "With spin–orbit coupling it has no gap, as the valence and conduction bands overlap by at least 0.07 eV. Without it there is none, as they overlap by at least 0.21 eV. The two overlaps come from different k-points, so a change in them needn't all be the coupling's.", "No value is given for the states at the Fermi level or the Sommerfeld coefficient, since the k-mesh may be too coarse for them."]}, "run_times": {"relaxation_and_ground_state": ["Our DFT code, r²SCAN+rVV10 single point, 4 runs (8 atoms): from 9 s (49 k-points, spin-polarised) to 26 s (512 k-points) on 4 vCPUs (AMD EPYC), summing to 59 s.", "Our DFT code, r²SCAN+rVV10 relaxation (8 atoms, 144 k-points, 6 steps): 8 s on 16 vCPUs (AMD EPYC).", "Our DFT code, r²SCAN+rVV10 single point with band energies, 4 runs (8 atoms, 243 k-points): from 7 s (bands at 46 k-points) to 12 s (bands at 294 k-points) on 16 vCPUs (AMD EPYC), summing to 35 s.", "Our DFT code, r²SCAN+rVV10 single point with density of states (8 atoms, 147 k-points, 1,176-point k-mesh for the density of states): 11 s on 16 vCPUs (AMD EPYC).", "Our DFT code, r²SCAN+rVV10+SOC single point with density of states (8 atoms, 147 k-points, 1,176-point k-mesh for the density of states): 56 s on 16 vCPUs (AMD EPYC).", "Our DFT code, r²SCAN+rVV10+SOC single point with band energies, 2 runs (8 atoms, 147 k-points): 11 s (bands at 11 k-points) and 78 s (with a search for the band edges over many further k-points) on 16 vCPUs (AMD EPYC).", "Together these used 57 vCPU-minutes."]}}